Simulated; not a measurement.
{"formula": "Mn2Al", "space_group": "I4/mmm", "property": "electron–phonon coupling and superconductivity", "method": {"name": "An attempt at harmonic phonons and their coupling to the electrons by linear response in r²SCAN, without spin–orbit coupling, and then at the isotropic Eliashberg equations, with an assumed μ* of 0.13, the conventional value (arXiv:cond-mat/9604124), which we take at the phonons' root mean square energy", "program": "dft", "known_error": "In our tests on 39 superconductors it gave 0.3 to 5.5 times the measured transition temperature, and typically 1.3 times, on 20 its λ was typically 1.5 times the value inferred from experiment, and a few metals that hardly superconduct, or don't, got transitions of up to 12 K."}, "notes": ["The DFT code relaxed the crystal again in r²SCAN, where its volume is 16.5% smaller, its cell's proportions change by 23% and its atoms move by up to 0.11 Å. Linear response gave its harmonic phonons and their coupling to the electrons, on a mesh that stands for a supercell 11 Å wide. The electrons' smearing of 0.4 eV, with which the phonons were calculated, can hide a weak charge-density wave. For the sums over the Fermi surface, the phonons and their coupling were interpolated onto a much denser mesh.", "The remaining notes are on the crystal's structure and ground state.", "r²SCAN can give a metal moments that are too large, or that the real one lacks, and can choose the wrong order.", "r²SCAN's large moments on Mn made several metals' volumes over 5% too large in our tests."], "caution": "The crystal's structure or ground state is in some doubt; see the notes after the results.", "structure": {"cell": {"a": 2.751, "c": 10.715}, "sites": [["Mn", "4e", 0, 0, 0.3328], ["Al", "2a", 0, 0, 0]], "relaxed_in": "r²SCAN", "starting_structure": "a calculated one from the Open Quantum Materials Database"}, "values": {"electron_phonon_coupling_lambda": null, "superconducting_temperature_K": null}, "ground_state": {"method": "r²SCAN", "program": "dft", "energy_above_hull_meV_per_atom": 38, "magnetic_order": "antiferromagnetic"}, "notes_on_the_results": {"notes": ["No value is given. The ground state has moments, which a run in PBEsol didn't keep, and this calculation is of the crystal without them.", "r²SCAN relaxes it to a rather different crystal. The run's numbers follow all the same. They may be far off.", "Coupling: λ = 0.32, with 0.91 states per eV per atom at r²SCAN's Fermi level. The density of states is averaged over much less than 0.1 eV, and a mean over that range differs from it. The phonons that couple have a logarithmic mean of 28.9 meV and a root mean square of 32.2 meV, so λ⟨ω²⟩ = 333 meV². That product goes inversely as the mass of the atoms that move, so it weighs light atoms most, and compares the strength of scattering only between crystals of like masses. The highest phonon is 51.3 meV.", "Phonons under 28.8 meV give half of λ. By wavevector, the 36% of the zone that couples most strongly gives half. The three lowest of the 9 branches give 61%. By the atoms that move, Mn gives 0.25 and Al gives 0.07.", "Transition: the isotropic Eliashberg equations give none down to 0.1 K with an assumed repulsion of μ* = 0.13, and 0.27 K with 0.10. The anisotropic equations, which let the gap vary over the Fermi surface as it can in a clean crystal, and follow the density of states away from the Fermi level, give 0.10 K.", "The coupling makes the electrons 1 + λ = 1.32 times as heavy, and with that their heat capacity over the temperature is γ = 8.52 mJ/(mol K²) per formula unit. The bands alone give a plasma energy of E = 4.0 eV and a Fermi speed of v = 0.28 × 10⁶ m/s, in the mean over directions. With no isotropic transition, no gap, penetration depth or coherence length is given.", "With an eighth of the points on the mesh for the Fermi surface, λ comes out within 1%. The full mesh's density of states is within 3% of the converged one. The phonons' own mesh wasn't refined. At q = (0.5, 0, 0.5) in the reciprocal axes of the cell that is given, where a distortion would double the primitive cell, the phonons are merely interpolated, so an instability there could be missed.", "The remaining notes are on the crystal's structure and ground state.", "The crystal's relaxation moved far from the starting structure."]}, "run_times": {"this_property": ["r²SCAN single point (3 atoms, 243 k-points): 4 s on 4 vCPUs (AMD EPYC).", "r²SCAN relaxation, 2 runs (3 atoms, 1,125 k-points): 6 s (2 steps) and 10 s (9 steps) on 4 vCPUs (AMD EPYC).", "r²SCAN relaxation (3 atoms, 6,561 k-points, 4 steps): 12 s on 16 vCPUs (AMD EPYC).", "r²SCAN DFPT electron–phonon coupling with its ground state, Boltzmann resistivity and Eliashberg equations (3 atoms, 864 k-points, 32-point q-mesh, 16,384-point fine k- and q-mesh): 19 min on 16 vCPUs (AMD EPYC).", "Together these used 5.0 vCPU-hours."]}}